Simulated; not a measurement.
{"series": "Ions by the loss of Cl from SbClX, in the gas", "what_changes": "the ligand X", "about": "These values are gathered from the members' own records, and the series may have further members that aren't given here. A pair of members is compared in the methods that have both. The methods disagree on it if two put it in opposite orders, each by more than any stated margin, and it's otherwise too close to tell if one is within that margin. Signs are counted likewise. A percentage is null where the mean size is within the margin. Agreement between methods doesn't show that they're right.", "quantities": [{"quantity": "the threshold at 0 K of dissociative attachment, with the electron on what is lost, in eV", "methods_and_checks": ["A threshold is the least energy that an electron has to bring for the parts at rest, with no barrier or resonance calculated, and a negative one means that the step gives out energy. Single points in PySCF, in a triple-zeta basis with diffuse functions (quadruple zeta for CCSD(T)), on ωB97X-D3(BJ) structures, with a shared spin–orbit shift and, unless the value is vertical, zero-point energy. A member may never have been made. Each ion has the lowest form that any start reached. Other isomers weren't searched for, and may lie lower. Thresholds of attachment aren't checked against measurements."], "members": [{"member": "e⁻ + SbHCl → SbH + Cl⁻ (X = H)", "ωB97M-V": -0.43, "PBE0-D3(BJ)": -0.35, "r²SCAN-D4": -0.4, "B2GP-PLYP-D3(BJ)": -0.42, "CCSD(T)": -0.47}, {"member": "e⁻ + SbFCl → SbF + Cl⁻ (X = F)", "ωB97M-V": -0.24, "PBE0-D3(BJ)": -0.16, "r²SCAN-D4": -0.18, "B2GP-PLYP-D3(BJ)": -0.23, "CCSD(T)": -0.27}, {"member": "e⁻ + SbCl2 → SbCl + Cl⁻ (X = Cl)", "ωB97M-V": -0.36, "PBE0-D3(BJ)": -0.27, "r²SCAN-D4": -0.3, "B2GP-PLYP-D3(BJ)": -0.34, "CCSD(T)": -0.38}, {"member": "e⁻ + SbClBr → SbBr + Cl⁻ (X = Br)", "ωB97M-V": -0.39, "PBE0-D3(BJ)": -0.3, "r²SCAN-D4": -0.33, "B2GP-PLYP-D3(BJ)": -0.37, "CCSD(T)": -0.41}], "agreement": {"margin": 0.05, "all methods": {"on_each_member's_sign": {"agree": 4, "disagree": 0}, "on_each_pair's_order": {"agree": 4, "disagree": 0, "too_close_to_tell": 2}}, "PBE0-D3(BJ) against ωB97M-V": {"on_each_member's_sign": {"agree": 4, "disagree": 0}, "on_each_pair's_order": {"agree": 4, "disagree": 0, "too_close_to_tell": 2}, "mean_difference": 0.085, "mean_absolute_difference_as_percent_of_the_mean_size": 23.9, "mean_absolute_difference_in_changes_between_members_as_percent_of_their_mean_size": 6.7}, "r²SCAN-D4 against ωB97M-V": {"on_each_member's_sign": {"agree": 4, "disagree": 0}, "on_each_pair's_order": {"agree": 4, "disagree": 0, "too_close_to_tell": 2}, "mean_difference": 0.0525, "mean_absolute_difference_as_percent_of_the_mean_size": 14.8, "mean_absolute_difference_in_changes_between_members_as_percent_of_their_mean_size": 15.0}, "B2GP-PLYP-D3(BJ) against ωB97M-V": {"on_each_member's_sign": {"agree": 4, "disagree": 0}, "on_each_pair's_order": {"agree": 4, "disagree": 0, "too_close_to_tell": 2}, "mean_difference": 0.015, "mean_absolute_difference_as_percent_of_the_mean_size": 4.2, "mean_absolute_difference_in_changes_between_members_as_percent_of_their_mean_size": 6.7}, "CCSD(T) against ωB97M-V": {"on_each_member's_sign": {"agree": 4, "disagree": 0}, "on_each_pair's_order": {"agree": 4, "disagree": 0, "too_close_to_tell": 2}, "mean_difference": -0.0275, "mean_absolute_difference_as_percent_of_the_mean_size": 7.7, "mean_absolute_difference_in_changes_between_members_as_percent_of_their_mean_size": 11.7}}}, {"quantity": "the threshold at 0 K of dissociative ionisation, in eV", "methods_and_checks": ["A threshold is the least energy that an electron has to bring for the parts at rest, with no barrier or resonance calculated, and a negative one means that the step gives out energy. Single points in PySCF, in a triple-zeta basis with diffuse functions (quadruple zeta for CCSD(T)), on ωB97X-D3(BJ) structures, with a shared spin–orbit shift and, unless the value is vertical, zero-point energy. A member may never have been made. Each ion has the lowest form that any start reached. Other isomers weren't searched for, and may lie lower. The check that follows covers only the members that are marked as within it. On 16 measured thresholds of dissociative ionisation (of halomethanes, three hydrides and three carbonyls), ωB97M-V is off by a mean of 0.25 eV (2.1%), which passes the limit of 3% that was set beforehand, as do its trends."], "members": [{"member": "e⁻ + SbHCl → SbH⁺ + Cl + 2 e⁻ (X = H)", "ωB97M-V": 11.74, "PBE0-D3(BJ)": 11.88, "r²SCAN-D4": 12.02, "B2GP-PLYP-D3(BJ)": 11.67, "CCSD(T)": 11.68}, {"member": "e⁻ + SbFCl → SbF⁺ + Cl + 2 e⁻ (X = F)", "ωB97M-V": 11.91, "PBE0-D3(BJ)": 12.03, "r²SCAN-D4": 12.13, "B2GP-PLYP-D3(BJ)": 11.85, "CCSD(T)": 11.86}, {"member": "e⁻ + SbCl2 → SbCl⁺ + Cl + 2 e⁻ (X = Cl)", "ωB97M-V": 11.58, "PBE0-D3(BJ)": 11.66, "r²SCAN-D4": 11.74, "B2GP-PLYP-D3(BJ)": 11.51, "CCSD(T)": 11.52}, {"member": "e⁻ + SbClBr → SbBr⁺ + Cl + 2 e⁻ (X = Br)", "ωB97M-V": 11.41, "PBE0-D3(BJ)": 11.47, "r²SCAN-D4": 11.54, "B2GP-PLYP-D3(BJ)": 11.32, "CCSD(T)": 11.34}], "agreement": {"margin": 0.05, "all methods": {"on_each_member's_sign": {"agree": 4, "disagree": 0}, "on_each_pair's_order": {"agree": 6, "disagree": 0}}, "PBE0-D3(BJ) against ωB97M-V": {"on_each_member's_sign": {"agree": 4, "disagree": 0}, "on_each_pair's_order": {"agree": 6, "disagree": 0}, "mean_difference": 0.1, "mean_absolute_difference_as_percent_of_the_mean_size": 0.9, "mean_absolute_difference_in_changes_between_members_as_percent_of_their_mean_size": 16.9}, "r²SCAN-D4 against ωB97M-V": {"on_each_member's_sign": {"agree": 4, "disagree": 0}, "on_each_pair's_order": {"agree": 6, "disagree": 0}, "mean_difference": 0.197, "mean_absolute_difference_as_percent_of_the_mean_size": 1.7, "mean_absolute_difference_in_changes_between_members_as_percent_of_their_mean_size": 30.7}, "B2GP-PLYP-D3(BJ) against ωB97M-V": {"on_each_member's_sign": {"agree": 4, "disagree": 0}, "on_each_pair's_order": {"agree": 6, "disagree": 0}, "mean_difference": -0.0725, "mean_absolute_difference_as_percent_of_the_mean_size": 0.6, "mean_absolute_difference_in_changes_between_members_as_percent_of_their_mean_size": 5.4}, "CCSD(T) against ωB97M-V": {"on_each_member's_sign": {"agree": 4, "disagree": 0}, "on_each_pair's_order": {"agree": 6, "disagree": 0}, "mean_difference": -0.06, "mean_absolute_difference_as_percent_of_the_mean_size": 0.5, "mean_absolute_difference_in_changes_between_members_as_percent_of_their_mean_size": 3.6}}}, {"quantity": "the threshold at 0 K of dissociative attachment, with the electron on what remains, in eV", "methods_and_checks": ["A threshold is the least energy that an electron has to bring for the parts at rest, with no barrier or resonance calculated, and a negative one means that the step gives out energy. Single points in PySCF, in a triple-zeta basis with diffuse functions (quadruple zeta for CCSD(T)), on ωB97X-D3(BJ) structures, with a shared spin–orbit shift and, unless the value is vertical, zero-point energy. A member may never have been made. Each ion has the lowest form that any start reached. Other isomers weren't searched for, and may lie lower. Thresholds of attachment aren't checked against measurements."], "members": [{"member": "e⁻ + SbHCl → SbH⁻ + Cl (X = H)", "ωB97M-V": 1.9, "PBE0-D3(BJ)": 1.93, "r²SCAN-D4": 1.95, "B2GP-PLYP-D3(BJ)": 1.92, "CCSD(T)": 1.83}, {"member": "e⁻ + SbFCl → SbF⁻ + Cl (X = F)", "ωB97M-V": 2.03, "PBE0-D3(BJ)": 2.09, "r²SCAN-D4": 2.16, "B2GP-PLYP-D3(BJ)": 2.06, "CCSD(T)": 1.99}, {"member": "e⁻ + SbCl2 → SbCl⁻ + Cl (X = Cl)", "ωB97M-V": 1.67, "PBE0-D3(BJ)": 1.76, "r²SCAN-D4": 1.81, "B2GP-PLYP-D3(BJ)": 1.7, "CCSD(T)": 1.63}, {"member": "e⁻ + SbClBr → SbBr⁻ + Cl (X = Br)", "ωB97M-V": 1.58, "PBE0-D3(BJ)": 1.67, "r²SCAN-D4": 1.73, "B2GP-PLYP-D3(BJ)": 1.61, "CCSD(T)": 1.53}], "agreement": {"margin": 0.05, "all methods": {"on_each_member's_sign": {"agree": 4, "disagree": 0}, "on_each_pair's_order": {"agree": 6, "disagree": 0}}, "PBE0-D3(BJ) against ωB97M-V": {"on_each_member's_sign": {"agree": 4, "disagree": 0}, "on_each_pair's_order": {"agree": 6, "disagree": 0}, "mean_difference": 0.0675, "mean_absolute_difference_as_percent_of_the_mean_size": 3.8, "mean_absolute_difference_in_changes_between_members_as_percent_of_their_mean_size": 13.3}, "r²SCAN-D4 against ωB97M-V": {"on_each_member's_sign": {"agree": 4, "disagree": 0}, "on_each_pair's_order": {"agree": 6, "disagree": 0}, "mean_difference": 0.118, "mean_absolute_difference_as_percent_of_the_mean_size": 6.5, "mean_absolute_difference_in_changes_between_members_as_percent_of_their_mean_size": 19.6}, "B2GP-PLYP-D3(BJ) against ωB97M-V": {"on_each_member's_sign": {"agree": 4, "disagree": 0}, "on_each_pair's_order": {"agree": 6, "disagree": 0}, "mean_difference": 0.0275, "mean_absolute_difference_as_percent_of_the_mean_size": 1.5, "mean_absolute_difference_in_changes_between_members_as_percent_of_their_mean_size": 1.9}, "CCSD(T) against ωB97M-V": {"on_each_member's_sign": {"agree": 4, "disagree": 0}, "on_each_pair's_order": {"agree": 6, "disagree": 0}, "mean_difference": -0.05, "mean_absolute_difference_as_percent_of_the_mean_size": 2.8, "mean_absolute_difference_in_changes_between_members_as_percent_of_their_mean_size": 6.3}}}]}